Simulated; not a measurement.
{"formula": "K2Te", "space_group": "Fm-3m", "property": "electronic permittivity and Born charges", "method": {"name": "HSE06 perturbation theory, with the ions held, on the structure from r²SCAN+rVV10", "program": "dft", "known_error": "In our tests of HSE06 on 19 crystals without moments, the electronic permittivity was typically 2% from the measured one, and at worst 35% too low."}, "notes": ["The indices and the reflectance, at normal incidence, hold well below the gap and above the vibrations, and the polarisability is by Clausius and Mossotti's relation.", "The structure's stability wasn't tested in HSE06.", "The values leave out spin–orbit coupling.", "The remaining notes are on the crystal's structure and ground state.", "The gap in r²SCAN+rVV10 is typically 20 to 30% too narrow, by our tests.", "With spin–orbit coupling a gap in r²SCAN+rVV10 is usually too narrow, so it needn't be nearer the real one than the gap without."], "values": {"electronic_permittivity": 3.21, "refractive_index": 1.79, "principal_refractive_indices": [1.792, 1.792, 1.792], "birefringence": 0.0, "reflectance_below_the_gap": 0.08, "electronic_polarisability_Å3_per_formula_unit": 13.6, "electronic_permittivity_tensor": [[3.21, 0, 0], [0, 3.21, 0], [0, 0, 3.21]], "born_charges_e": [{"site": "K", "mean": 0.97}, {"site": "Te", "mean": -1.93}]}, "structure": {"cell": {"a": 8.12}, "sites": [["K", "8c", 0.25, 0.25, 0.25], ["Te", "4a", 0, 0, 0]], "relaxed_in": "r²SCAN+rVV10", "starting_structure": "a measured one from the Crystallography Open Database"}, "ground_state": {"method": "r²SCAN+rVV10", "program": "dft", "energy_above_hull_meV_per_atom": 0, "magnetic_order": "none"}, "run_times": {"this_property": ["HSE06 single point (3 atoms, 3×3×3 k-mesh): 6 s on 16 vCPUs (AMD EPYC).", "HSE06 DFPT permittivity and Born charges with their ground state (3 atoms, 3×3×3 k-mesh, further k-points of its own for the field's response): 18 s on 16 vCPUs (AMD EPYC).", "Together these used 6.4 vCPU-minutes."]}}